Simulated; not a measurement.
{"formula": "In2S3", "space_group": "I4_1/amd", "property": "point defect", "of": {"defect": "interstitial S"}, "method": {"name": "HSE06 supercell at one k-point, with the atoms held where r²SCAN left them after a search in PBEsol, and corrected for its size", "program": "VASP 6.6.1, with our DFT code for the band gap and the permittivities, and pydefect 0.10.1 for the correction", "known_error": "This sort of defect wasn't checked systematically, but donors' levels deeper than 0.1 eV were 0.3 eV from measured ones on average, and anion vacancies' 0.5 eV."}, "notes": ["Charges from +4 to −2 were calculated, in a supercell of 80 atoms whose images lie 10.9 Å apart. There, at one mean-value k-point, away from Γ, VASP relaxed 27 defect structures with PBEsol, and then, with r²SCAN, the best at each charge that the defect held. A relaxation stops, often at its first step in the second functional, once it is predicted to gain under 4 meV more in the first or 8 meV in the second, and that gain is counted. One that runs out of steps may have up to 50 meV left. The size correction (after Kumagai and Oba) uses a static permittivity of 12.2 to 12.8 by axis.", "VASP then ran HSE06 on six of the defect's structures and on the perfect cell, with the atoms held. Those are the states that were stable in r²SCAN or might become so, and the hybrid hasn't tested any other charge. The valence-band top is the perfect cell's highest level, moved by r²SCAN's step from its k-point to the true top, and the gap of 1.9 eV is HSE06's by our DFT code.", "Each charge's spin was chosen at a k-point that splits degenerate levels, and in PBEsol unless another came close there, so a higher one may be the true one. Only its likeliest places were calculated, so a lower one may have been missed. Only the nearest neighbours are listed, so longer bonds may be left out.", "The remaining notes are on the crystal's structure and ground state.", "The gap in r²SCAN is typically 20 to 30% too narrow, by our tests."], "caution": "Some of these results are doubtful; see the notes after them.", "values": {"host_band_gap_eV": 1.87, "stable_charges": null, "transition_levels": [{"charges": "+4/+3", "above_valence_band_eV": null, "below_conduction_band_eV": null}, {"charges": "+3/+2", "above_valence_band_eV": 0.17, "below_conduction_band_eV": 1.7}, {"charges": "+2/+1", "above_valence_band_eV": 1.26, "below_conduction_band_eV": 0.6}, {"charges": "+1/0", "above_valence_band_eV": 1.33, "below_conduction_band_eV": 0.54}]}, "structure": {"origin_choice": 2, "cell": {"a": 7.678, "c": 32.653}, "sites": [["In", "8c", 0, 0, 0], ["In", "8e", 0, 0.25, 0.2045], ["In", "16h", 0, 0.018, 0.6679], ["S", "16h", 0, 0.0066, 0.7493], ["S", "16h", 0, 0.0118, 0.0778], ["S", "16h", 0, 0.0217, 0.4129]], "relaxed_in": "r²SCAN", "starting_structure": "a measured one from the Crystallography Open Database"}, "ground_state": {"method": "r²SCAN", "program": "our DFT code", "energy_above_hull_meV_per_atom": 0, "magnetic_order": "none"}, "notes_on_the_results": {"notes": ["The study in r²SCAN has these doubts. At a charge of +1 the electron is loosely trapped. In our tests such ones came out up to 1.1 eV deeper than in HSE06, so that charge's energy and levels aren't settled. At a charge of +4, but for the move of the valence-band top to HSE06's, holes are bound hardly more deeply than in the perfect crystal, if at all, and may lie on the host. So that charge isn't counted. That charge may be the lowest in mid-gap, so the energy there isn't settled. Whether a charge more positive than +2 is stable isn't known, since that turns on an energy that this method can't give. The hybrid ran only on its structures, so a level beside a charge of +4 isn't settled here either.", "As the Fermi level rises through the gap, the defect's charge seems to go from +4 to +3, then +2, then +1, then 0. (+4/+3) isn't settled, and came out 0.15 eV above the valence-band top and 1.72 eV below the conduction-band bottom. (+3/+2) lies 0.17 eV above the valence-band top and 1.70 eV below the conduction-band bottom. (+2/+1) lies 1.26 eV above the valence-band top and 0.60 eV below the conduction-band bottom. (+1/0) lies 1.33 eV above the valence-band top and 0.54 eV below the conduction-band bottom. No negative state was found to be stable in the gap.", "Counting from the valence-band top, the study from r²SCAN's energies, in the same gap, has (+4/+2) at 0.26 eV; (+2/+1) at 1.02 eV; (+1/0) unsettled at 1.46 eV. That study's energy at a charge of +1 isn't plain r²SCAN's, whose self-interaction tends to spread a carrier. The trapped electron's energy is taken from its orbital, as calculated in the same structure without that carrier. Not all of that study's levels are settled.", "At a charge of 0, it has 1 S at 1.95 Å. At a charge of +1, with one unpaired electron and 56% of the atoms' spin on one S, it has 1 S at 1.99 Å. At a charge of +2, it has 2 S at 2.11 Å. At a charge of +3, with one unpaired electron and 44% of the atoms' spin on one S, it has 2 S at 2.03 Å. At a charge of +4, it has 2 S at 2.01 Å.", "At a charge of +4, HSE06 leaves a force of 0.9 eV/Å, net of any in the perfect cell, on an atom, so that state might gain up to some tenths of an eV by relaxing. With self-interaction taken out, the study in r²SCAN traps an electron 0.84 eV from the conduction-band bottom, at a charge of +1. Methods can differ by half an eV or more on such a carrier, even on one structure.", "That near the valence-band top, and at so high a charge, (+4/+3) and (+3/+2) may not lie in the gap at all, given the error of the correction for the cell's size. The search stops at a charge of +4, though the defect has more electrons to lose. So a level may be missing where the Fermi level is low.", "The charge +1 is stable by only 0.04 eV, which is within this method's error, so it may not be stable at all. In the study in r²SCAN, the last hole at a charge of +3 is bound hardly more deeply, if at all, than one that traps itself in the perfect crystal, which gains 0.33 eV with its self-interaction avoided. So it may belong or pass to the host, and that charge may not be stable."]}, "run_times": {"this_property": ["Our DFT code, r²SCAN single point (40 atoms, 9 k-points): 25 s on 4 vCPUs (Intel Xeon Platinum 8259CL).", "Our DFT code, HSE06 single point with band energies (40 atoms, 9 k-points, bands at 1 k-point): 75 s on 32 vCPUs (AMD EPYC).", "Our DFT code, r²SCAN single point with band energies (40 atoms, 25 k-points, bands at 4 k-points): 55 s on 4 vCPUs (Intel Xeon Platinum 8259CL).", "Our DFT code, r²SCAN DFPT Γ-point phonons, permittivity and Born charges with their ground state (40 atoms, 25 k-points, further k-points of its own for the field's response): 10 s on one H100 GPU.", "pydefect, finite-size charge corrections, 37 runs: 2 to 9 s each on 4 vCPUs (AMD EPYC), summing to 1.9 min.", "Its runs, timed or not, include those on the perfect crystal, and the semilocal search for the defect's structures."]}}